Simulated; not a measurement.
{"material": "amorphous SiO₂/largely crystalline HfO₂ with an oxide layer of 50% Ta and 50% Zr, at 10.9×10¹⁴ cations/cm²", "family": "thinner and thicker dipole layers between amorphous silica and largely crystalline hafnia", "design": {"dopant": "Ta", "codopant": "Zr", "share": 50, "cations": 12}, "added_cations_1e14_per_cm2": {"Ta": 5.44, "Zr": 5.44}, "method": "Learned potentials made this structure. NEP89 quenched the two films, and PET-MAD relaxed them, and then, with every mass set to 25 u, melted the middle of the stack at 5000 K, held it at 3200 K for 4.5 ps, cooled it to 1400 K in 9 ps and then to 100 K, and relaxed it. r²SCAN at 500 eV (PAW, Γ point, dipole correction) then relaxed it for up to 12 steps, towards 0.12 eV/Å. Atoms tagged 0 stayed where the potentials put them, and those tagged 2 moved as one body. The undoped stacks' and crystalline oxides' values were calculated beforehand in the DFT code, with the same PAW files. A threshold shift is the vacuum step of a blank, which is the same stack with a layer of HfO₂, less this stack's. The blank's layer has as many cations as this one. What HSE06 adds to the blank is taken from a blank with eight. No cell was tested for whether bonds still join the silica to the hafnia.", "check_against_measurements": "At this dose the method failed its check. With La, Al and Y, mean shifts from the blank were 0.37 V off, where predicting no shift gives 0.29, though the three came out in the measured order. From the stack with no layer, which wasn't the check's zero, they were 0.20 V off. The measured values were interpolated or scaled from other doses, and the other elements and quantities are unchecked at this one. Measured with Ta alone, in other stacks: about +0.1 V from a cap of unknown dose (Sato et al., VLSI Symposium 2008). No measured shift was compared for Zr.", "limits": "There is no silicon channel, gate metal or fixed charge, and the layer was put at the interface by hand. The potentials have no explicit long-range electrostatics. PET-MAD's energies favour large dipoles more than r²SCAN's do, so it probably exaggerates differences between layers. The slab's free faces can set its gap. The melt's height is fixed by an assumed volume for each oxide, which the added thickness mostly repeats.", "note": "This is one small glass. Its step scatters from glass to glass by 0.6 to 1.2 V, depending on the layer, so only the mean of many is a prediction. A state's shares are as the DFT code divides it among the atoms, and another division would give other shares.", "zero_of_the_shifts": "The blank only adds HfO₂ to HfO₂, which should shift nothing, yet its vacuum step lies 0.41 ± 0.05 V from that of the stack with no layer, for an unknown cause. So the zero of these shifts is unsure by about that much, and those from the blank were mostly more negative than the measured ones. This layer's mean shift is negative from the blank and positive from the stack with no layer, so the calculation doesn't show which way it moves a threshold.", "threshold_shift_of_all_cells_V": {"mean": -0.177, "standard_error": 0.065, "cells": 128, "mean_from_the_stack_with_no_layer": 0.232}, "r2SCAN": {"vacuum_step_hafnia_less_silica_eV": -1.391, "slab_gap_eV": 4.129, "highest_filled_state_shares": {"O": 0.95, "Si": 0.0, "Hf": 0.05, "Zr": 0.0, "Ta": 0.0}, "lowest_empty_state_shares": {"O": 0.37, "Si": 0.0, "Hf": 0.1, "Zr": 0.05, "Ta": 0.47}, "threshold_shift_V": -0.586, "largest_force_left_eV_per_angstrom": 0.091, "dopants": {"Ta": {"effective_coordination_number": 4.93, "oxygen_bond_angstrom": 1.919, "share_of_its_oxygens_on_Si": 0.3, "share_of_its_oxygens_on_Hf": 0.41}, "Zr": {"effective_coordination_number": 4.88, "oxygen_bond_angstrom": 2.055, "share_of_its_oxygens_on_Si": 0.33, "share_of_its_oxygens_on_Hf": 0.38}}, "Si_O_Si_bridges": 40, "oxygens_on_one_Si": 16, "O_O_bonds": 0}, "structure_from_the_learned_potentials": {"cell_angstrom": [10.5, 10.5, 31.0], "elements": "O O Si O Si O O O O O Si Si O O O O O O O Si O O Si O O O O O Si O O O O Si O Si O Si O O Si O O O Si O O O Si O Si Si Si Si Si O O O O O O O O O Si Si Si Si O Si O Si Hf O O O Hf Hf O O O O O O Hf Hf O O O O O O O O O O O O O O O Hf Hf O O Hf Hf O O Hf Hf O O O Hf O O Hf Hf Hf O Hf O O O O O Hf O O Hf Hf O Hf O O O O Hf Hf O O Hf Hf Zr O Zr O O O O O O O Ta Zr O O Zr Ta Ta Zr Ta O O O Ta O O O O O Ta O O O O Zr O O O O O", "tags": "000100110111100000111011001101010000010101100100101111111100111110000000112212212121222121111221222222112111122221221122112121122211211112121112111111111111111111111111111111111111111", "positions_angstrom": [[3.497, 2.172, 6.27], [4.709, 10.22, 8.597], [0.591, 2.062, 8.632], [7.516, 2.668, 9.362], [2.102, 1.363, 6.28], [1.678, 7.81, 5.172], [0.757, 2.007, 10.205], [4.009, 3.742, 12.677], [9.574, 1.588, 8.288], [8.417, 0.671, 10.605], [6.881, 4.086, 9.769], [8.052, 6.424, 11.491], [5.534, 3.994, 10.668], [1.025, 2.388, 5.615], [9.637, 4.157, 6.363], [4.038, 8.484, 5.824], [7.383, 0.137, 8.239], [5.687, 0.768, 6.43], [4.869, 7.829, 10.742], [4.416, 4.788, 11.506], [0.137, 5.98, 10.047], [10.448, 8.305, 8.905], [4.725, 0.974, 9.651], [7.805, 4.995, 10.752], [1.365, 6.654, 7.553], [8.922, 6.267, 7.984], [8.457, 7.443, 10.298], [2.363, 7.842, 9.802], [2.509, 8.99, 5.93], [1.008, 7.69, 12.128], [2.26, 10.498, 5.405], [3.434, 0.971, 10.623], [4.19, 7.248, 8.201], [8.236, 1.189, 9.107], [9.948, 6.637, 5.637], [6.011, 10.142, 7.571], [7.526, 5.428, 5.943], [3.795, 7.108, 9.764], [5.747, 3.474, 6.345], [4.975, 8.662, 13.322], [4.978, 2.168, 6.884], [8.541, 0.179, 15.501], [0.3, 3.919, 11.937], [4.911, 2.234, 8.528], [9.001, 5.64, 6.492], [7.766, 10.402, 12.884], [5.216, 6.1, 6.305], [1.629, 1.094, 7.829], [0.568, 2.358, 11.759], [0.963, 3.523, 7.992], [5.35, 7.536, 12.278], [9.595, 6.978, 9.256], [7.225, 0.915, 11.712], [3.06, 0.794, 12.218], [9.03, 5.941, 16.066], [3.552, 5.576, 10.348], [10.056, 7.202, 16.13], [1.951, 5.571, 13.068], [6.573, 4.87, 8.398], [2.074, 9.091, 7.483], [6.89, 2.262, 12.607], [5.927, 0.74, 10.729], [1.907, 1.878, 12.496], [4.298, 1.045, 13.228], [1.494, 8.715, 13.252], [6.244, 4.941, 6.791], [4.938, 7.596, 6.833], [1.471, 7.997, 8.478], [6.199, 8.6, 7.105], [1.042, 6.544, 5.954], [1.518, 5.007, 5.67], [0.704, 3.779, 6.39], [6.198, 8.861, 18.464], [9.686, 4.914, 20.034], [6.323, 6.432, 24.013], [9.823, 3.909, 23.823], [6.32, 3.758, 21.651], [8.073, 5.317, 24.305], [8.069, 9.196, 25.758], [8.024, 7.761, 21.822], [6.323, 3.908, 23.821], [6.588, 5.154, 20.122], [2.823, 6.432, 24.014], [7.479, 6.162, 15.654], [4.572, 5.318, 24.305], [1.071, 0.069, 24.29], [8.076, 6.757, 25.825], [3.402, 0.169, 15.816], [9.822, 1.189, 24.005], [0.763, 3.403, 17.323], [8.127, 5.035, 22.181], [8.134, 2.528, 21.611], [2.749, 1.645, 20.501], [4.57, 9.197, 25.762], [4.573, 6.756, 25.828], [4.576, 5.04, 21.886], [6.32, 9.16, 23.809], [4.571, 3.943, 25.774], [9.823, 6.434, 24.003], [4.57, 1.501, 25.819], [9.823, 9.163, 23.807], [6.323, 7.907, 25.395], [2.709, 4.167, 17.86], [4.716, 10.227, 22.16], [2.823, 9.158, 23.808], [9.482, 3.635, 18.307], [9.784, 3.71, 21.725], [1.11, 5.05, 22.074], [1.359, 0.323, 18.778], [1.071, 5.317, 24.304], [9.823, 7.905, 25.39], [1.073, 3.943, 25.776], [1.072, 1.501, 25.821], [4.608, 4.738, 18.04], [2.823, 7.906, 25.396], [2.822, 1.184, 24.003], [2.471, 8.787, 17.268], [4.654, 0.967, 20.638], [9.822, 2.65, 25.403], [6.322, 2.65, 25.401], [7.473, 0.052, 18.043], [8.217, 6.436, 20.305], [8.071, 3.943, 25.777], [7.89, 2.45, 18.478], [2.821, 3.908, 23.82], [5.603, 7.737, 20.476], [10.109, 2.395, 19.901], [4.571, 0.068, 24.289], [1.068, 6.756, 25.825], [6.322, 1.184, 24.007], [7.912, 1.148, 20.076], [2.823, 3.465, 21.758], [8.072, 1.501, 25.823], [4.657, 6.047, 19.856], [8.848, 5.329, 17.574], [7.802, 7.766, 18.92], [10.261, 7.487, 20.642], [1.071, 9.196, 25.761], [9.661, 9.093, 21.708], [8.072, 0.071, 24.29], [0.908, 10.258, 21.978], [3.004, 7.074, 20.368], [6.357, 8.974, 21.803], [2.822, 2.65, 25.399], [3.367, 5.148, 14.345], [2.54, 5.52, 16.228], [5.674, 5.821, 16.489], [9.619, 10.438, 20.188], [3.093, 2.194, 17.672], [0.146, 1.518, 14.783], [9.25, 6.175, 12.565], [9.882, 4.835, 15.117], [5.709, 9.051, 16.485], [4.693, 6.039, 12.591], [0.871, 1.002, 20.499], [1.491, 7.224, 16.628], [6.096, 2.256, 20.203], [6.225, 1.778, 15.657], [1.304, 6.216, 20.315], [0.39, 3.239, 15.434], [0.484, 5.842, 11.921], [4.265, 8.92, 15.197], [9.422, 0.315, 13.818], [9.837, 1.552, 12.426], [9.05, 2.696, 16.399], [8.011, 10.315, 22.173], [2.946, 0.288, 17.635], [5.257, 7.057, 18.082], [1.332, 5.986, 18.307], [6.907, 7.166, 12.309], [2.445, 9.83, 12.568], [2.708, 4.405, 19.915], [7.69, 1.352, 16.696], [4.566, 2.515, 22.073], [4.363, 10.353, 18.791], [0.967, 2.472, 21.949], [0.064, 9.392, 13.719], [5.404, 2.517, 13.908], [5.093, 4.22, 15.116], [2.19, 8.092, 14.597], [2.124, 3.478, 14.882], [4.483, 6.798, 15.273], [6.43, 10.204, 20.201]]}, "structure_after_r2SCAN": {"cell_angstrom": [10.5, 10.5, 31.0], "elements": "O O Si O Si O O O O O Si Si O O O O O O O Si O O Si O O O O O Si O O O O Si O Si O Si O O Si O O O Si O O O Si O Si Si Si Si Si O O O O O O O O O Si Si Si Si O Si O Si Hf O O O Hf Hf O O O O O O Hf Hf O O O O O O O O O O O O O O O Hf Hf O O Hf Hf O O Hf Hf O O O Hf O O Hf Hf Hf O Hf O O O O O Hf O O Hf Hf O Hf O O O O Hf Hf O O Hf Hf Zr O Zr O O O O O O O Ta Zr O O Zr Ta Ta Zr Ta O O O Ta O O O O O Ta O O O O Zr O O O O O", "tags": "000100110111100000111011001101010000010101100100101111111100111110000000112212212121222121111221222222112111122221221122112121122211211112121112111111111111111111111111111111111111111", "positions_angstrom": [[3.497, 2.172, 6.27], [4.709, 10.22, 8.597], [0.591, 2.062, 8.632], [7.538, 2.674, 9.374], [2.102, 1.363, 6.28], [1.678, 7.81, 5.172], [0.734, 2.056, 10.209], [3.988, 3.68, 12.629], [9.574, 1.588, 8.288], [8.392, 0.633, 10.59], [6.865, 4.075, 9.767], [8.036, 6.429, 11.503], [5.511, 3.917, 10.64], [1.025, 2.388, 5.615], [9.637, 4.157, 6.363], [4.038, 8.484, 5.824], [7.383, 0.137, 8.239], [5.687, 0.768, 6.43], [4.859, 7.805, 10.742], [4.411, 4.739, 11.475], [0.108, 5.915, 10.016], [10.448, 8.305, 8.905], [4.705, 0.972, 9.644], [7.742, 5.008, 10.767], [1.365, 6.654, 7.553], [8.922, 6.267, 7.984], [8.467, 7.434, 10.307], [2.356, 7.809, 9.804], [2.509, 8.99, 5.93], [0.894, 7.635, 12.082], [2.26, 10.498, 5.405], [3.397, 0.91, 10.594], [4.19, 7.248, 8.201], [8.236, 1.189, 9.107], [9.948, 6.637, 5.637], [6.011, 10.142, 7.571], [7.526, 5.428, 5.943], [3.795, 7.085, 9.756], [5.747, 3.474, 6.345], [4.888, 8.589, 13.322], [4.978, 2.168, 6.884], [8.474, 0.101, 15.477], [0.209, 3.844, 12.067], [4.911, 2.234, 8.528], [9.001, 5.64, 6.492], [7.711, 10.323, 12.847], [5.216, 6.1, 6.305], [1.629, 1.094, 7.829], [0.523, 2.3, 11.782], [0.963, 3.523, 7.992], [5.338, 7.496, 12.274], [9.593, 6.976, 9.254], [7.205, 0.875, 11.701], [3.011, 0.707, 12.183], [8.954, 5.904, 16.047], [3.584, 5.542, 10.301], [9.977, 7.164, 16.135], [2.053, 5.54, 12.827], [6.573, 4.87, 8.398], [2.074, 9.091, 7.483], [6.885, 2.214, 12.616], [5.903, 0.75, 10.721], [1.872, 1.796, 12.482], [4.266, 0.963, 13.17], [1.422, 8.633, 13.21], [6.244, 4.941, 6.791], [4.938, 7.596, 6.833], [1.471, 7.997, 8.478], [6.199, 8.6, 7.105], [1.042, 6.544, 5.954], [1.518, 5.007, 5.67], [0.704, 3.779, 6.39], [6.167, 8.752, 18.393], [9.644, 4.767, 19.96], [6.254, 6.228, 23.936], [9.754, 3.705, 23.746], [6.265, 3.594, 21.562], [8.003, 5.112, 24.228], [7.999, 8.992, 25.682], [7.96, 7.595, 21.743], [6.253, 3.703, 23.744], [6.55, 5.012, 20.048], [2.753, 6.227, 23.937], [7.412, 6.109, 15.606], [4.502, 5.113, 24.228], [1.002, -0.135, 24.214], [8.006, 6.553, 25.748], [3.305, 0.102, 15.734], [9.752, 0.984, 23.928], [0.686, 3.307, 17.199], [8.07, 4.856, 22.106], [8.088, 2.368, 21.504], [2.68, 1.464, 20.442], [4.5, 8.993, 25.685], [4.503, 6.552, 25.751], [4.503, 4.855, 21.756], [6.25, 8.956, 23.732], [4.501, 3.739, 25.697], [9.753, 6.23, 23.926], [4.501, 1.297, 25.742], [9.753, 8.959, 23.73], [6.254, 7.702, 25.318], [2.618, 4.056, 17.794], [4.656, 10.056, 22.086], [2.753, 8.953, 23.731], [9.431, 3.532, 18.225], [9.727, 3.549, 21.646], [1.038, 4.865, 22.015], [1.295, 0.153, 18.678], [1.002, 5.113, 24.226], [9.753, 7.7, 25.313], [1.004, 3.739, 25.698], [1.002, 1.296, 25.744], [4.494, 4.65, 17.998], [2.753, 7.702, 25.319], [2.752, 0.98, 23.926], [2.53, 8.658, 17.138], [4.591, 0.811, 20.582], [9.753, 2.446, 25.326], [6.252, 2.446, 25.324], [7.429, -0.026, 17.997], [8.178, 6.303, 20.217], [8.001, 3.739, 25.7], [7.832, 2.365, 18.411], [2.751, 3.703, 23.743], [5.542, 7.6, 20.404], [10.084, 2.259, 19.782], [4.501, -0.136, 24.212], [0.998, 6.552, 25.748], [6.252, 0.98, 23.93], [7.841, 1.002, 19.965], [2.739, 3.271, 21.677], [8.002, 1.297, 25.746], [4.633, 5.922, 19.788], [8.771, 5.246, 17.541], [7.776, 7.682, 18.875], [10.209, 7.326, 20.587], [1.001, 8.992, 25.684], [9.596, 8.934, 21.633], [8.002, -0.134, 24.213], [0.838, 10.086, 21.895], [2.944, 6.883, 20.283], [6.303, 8.825, 21.731], [2.752, 2.446, 25.322], [3.304, 5.107, 14.278], [2.44, 5.418, 16.153], [5.617, 5.707, 16.432], [9.551, 10.288, 20.115], [3.017, 2.095, 17.605], [0.071, 1.442, 14.759], [9.227, 6.129, 12.566], [9.801, 4.824, 15.075], [5.642, 9.002, 16.44], [4.752, 5.966, 12.556], [0.793, 0.838, 20.412], [1.429, 7.124, 16.589], [6.034, 2.103, 20.123], [6.13, 1.712, 15.619], [1.24, 6.038, 20.254], [0.291, 3.2, 15.322], [0.447, 5.77, 11.874], [4.166, 8.827, 15.198], [9.368, 0.217, 13.802], [9.805, 1.441, 12.401], [8.923, 2.659, 16.295], [7.948, 10.141, 22.101], [2.892, 0.192, 17.568], [5.263, 6.937, 18.012], [1.236, 5.887, 18.232], [6.914, 7.212, 12.314], [2.381, 9.745, 12.522], [2.501, 4.188, 19.83], [7.605, 1.291, 16.638], [4.504, 2.352, 21.994], [4.313, 10.25, 18.712], [0.881, 2.275, 21.883], [0.018, 9.299, 13.742], [5.34, 2.446, 13.857], [4.98, 4.138, 15.077], [2.126, 7.952, 14.517], [1.998, 3.47, 14.722], [4.413, 6.706, 15.259], [6.37, 10.057, 20.133]]}, "run_times": ["melt and quench of 2 cells with the learned potential PET-MAD, 64 runs (183 atoms): 2,191 to 5,471 s each on 4 vCPUs (AMD EPYC, Intel Xeon).", "r²SCAN relaxation, 128 runs (183 atoms): 156 to 1,100 s each on 16 vCPUs (AMD EPYC, Intel Xeon).", "HSE06 single point, 4 runs (183 atoms): 549 to 808 s each on 16 vCPUs (AMD EPYC)."]}